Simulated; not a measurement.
{"formula": "La2YBi3", "space_group": "I4/mmm", "property": "optical response and colour of a metal", "method": {"name": "r²SCAN+rVV10", "program": "dft", "known_error": "In our tests on 21 metals, its reflectance near 633 nm missed the measured one by 4 percentage points in the median, but by 19 to 28 in copper, TiN and AuAl₂, and in an earlier test by 38 in VN."}, "notes": ["The spectrum is that of independent particles, without local fields or spin–orbit coupling. The free electrons' damping isn't calculated, but taken as 0.1 eV. The transitions between bands are smeared by 0.1 eV, and their lifetimes, which would smooth peaks and dips, are left out.", "A reflectance is a flat surface's at normal incidence, and the colour is that of its mirror reflection in daylight. They and ε are means over polarisations. The film is free-standing and has that mean ε, and the sunlight is AM1.5G. The sphere is far smaller than the wavelength, and a value for a range is a mean over photon energy. The dip is the lowest clear local minimum from 390 to 750 nm, and its place is only rough.", "r²SCAN+rVV10 misplaces the f levels of La, so the transitions from or to them are unreliable."], "caution": "Some of these results are doubtful; see the notes after them.", "values": {"unscreened_plasma_energy_of_free_electrons_eV": null, "polarisation_of_plasmon_and_onset": "none, as they are those of the mean ε", "lowest_plasmon_eV": null, "interband_onset_eV": null, "reflectance_percent": {"450 nm": 40, "550 nm": 40, "633 nm": 39, "650 nm": 39}, "permittivity_at_633_nm": {"ε1": 11, "ε2": 11}, "dip_in_reflectance": {"wavelength_nm": 690, "reflectance_percent": 39}, "interband_ε2": {"0.5 eV": 2.3, "0.75 eV": 8.4, "1 eV": 12, "1.25 eV": 14, "1.5 eV": 12, "2 eV": 11, "3 eV": 13, "5 eV": 10}, "colour_CIELAB": {"L*": 69, "a*": 0, "b*": -1, "C*": 1}, "sunlight_absorbed_by_an_opaque_piece_percent": 59, "daylight_through_a_10_nm_film_percent": 34, "width_of_hyperbolic_range_eV": 0.0, "absorption_of_a_small_sphere_in_water_um2_per_um3": {"400 to 700 nm": 11, "700 to 1350 nm": 4.4}, "mean_interband_ε2_from_800_to_2500_nm": 11}, "structure": {"cell": {"a": 4.618, "c": 19.525}, "sites": [["La", "4e", 0, 0, 0.3337], ["Y", "2a", 0, 0, 0], ["Bi", "2b", 0, 0, 0.5], ["Bi", "4e", 0, 0, 0.1632]], "relaxed_in": "r²SCAN+rVV10", "starting_structure": "a calculated one from the Alexandria database"}, "ground_state": {"method": "r²SCAN+rVV10", "program": "dft", "energy_above_hull_meV_per_atom": 22, "magnetic_order": "none"}, "notes_on_the_results": {"notes": ["In this method it is a semimetal, whose few free carriers depend on how the Fermi level is smeared. Their plasma energy comes out about 1.4 eV, which is too rough to count as a value, and the plasmon gets none either.", "Up to 8 eV, the mean ε₂ of the transitions between bands has local peaks of 14 at 1.2 eV and 14 at 3.6 eV. It is already over 1 at 0.3 eV, the lowest energy that is looked at, so no onset is given.", "The absorption of a small sphere of it in water has no strong, clear peak between 0.5 and 5 eV, but rises to 50 μm² per μm³ by 5 eV. The sphere's plasmon needs ε₁ near −3.5 and a small ε₂.", "From 4.67 eV to 4.73 eV, ε₁ is negative for one polarisation and positive for another. But to count as hyperbolic it has to be larger in size than ε₂ in both, and no such range is 0.05 eV wide. Within that stretch it comes nearest at 4.70 eV, where ε is 0.29 + 11i across c and −0.30 + 11i along c.", "The remaining notes are on the crystal's structure and ground state.", "Another structure of this formula, one from OQMD in space group P-3m1, lies 16 meV per atom below the crystal.", "Spin–orbit coupling takes the ground state's density of states at the Fermi level from 0.10 to 0.16 per eV per atom."]}, "run_times": {"this_property": ["r²SCAN+rVV10 single point with independent-particle optics (6 atoms, 392 k-points, 196-point k-mesh for the optics, 125 bands, k·p interpolation between the k-points): 83 s on 4 vCPUs (Intel Xeon)."]}}